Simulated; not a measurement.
{"formula": "Ti4Nb2Ge3N3", "space_group": "C2/c", "property": "orbital make-up of the electronic states", "method": {"name": "r²SCAN, with Löwdin's projections of the states", "program": "our DFT code", "known_error": "In our tests on 61 crystals, our DFT code and VASP agreed within 0.05 eV on a centre and 1 point on a share nine times in ten, but another choice of orbitals often changes a share by 10 to 60% of itself, and typically moves a centre by 0.1 eV, or by 0.3 for an early metal's d and 0.7 for a metal's p."}, "notes": ["Our DFT code projects the states on free atoms' orbitals, made orthogonal by Löwdin's method, and our own script averages over energy, so counts and shares are approximate.", "A shell's centre is the mean energy of the middle 80% of its filled states, over all its element's atoms, and its marks are the means around their 10% and 90% points. Its count includes its share of the bonds, so a formally empty shell has one too.", "What a shell has below the lowest energy that is counted, as in the 2s bands of N, O and F, is left out, so its count can be short.", "Energies are from the Fermi level, and states are counted down to −12 eV, or −17 for Ge 4s. A shell may have gaps between its marks, so its centre is a mean and needn't be a level. Weight in a distant band can pull a mark far out, and the centre too.", "Densities of states are of both spins, and are converged to about 5%, except beside narrow peaks and in dips. Those at the Fermi level are averaged over about 0.1 eV, so beside a steep edge they take in its tail.", "The rest of the states lies in shells that aren't named, such as most elements' outer s, or in no orbital, as between the atoms. Most metals' empty p shells aren't projected on, so their neighbours' counts and shares take in part of that weight."], "structure": {"cell": {"a": 9.355, "b": 5.421, "c": 12.934, "beta": 103.9}, "sites": [["Ti", "8f", 0.1123, 0.0887, 0.0876], ["Ti", "8f", 0.2236, 0.0807, 0.4124], ["Nb", "8f", 0.05, 0.4202, 0.9092], ["Ge", "4e", 0, 0.925, 0.25], ["Ge", "8f", 0.1718, 0.4109, 0.2511], ["N", "4c", 0.25, 0.25, 0], ["N", "8f", 0.0889, 0.2331, 0.5001]], "relaxed_in": "r²SCAN", "starting_structure": "a calculated one from the Open Quantum Materials Database"}, "values": {"filled_shells": {"Ti 3d": {"electrons_per_atom": 2.8, "centre_eV": -2.86, "lower_mark_eV": -6.5, "upper_mark_eV": -0.3}, "Nb 4d": {"electrons_per_atom": 4.0, "centre_eV": -3.18, "lower_mark_eV": -7.0, "upper_mark_eV": -0.4}, "Ge 4s": {"electrons_per_atom": 1.4, "centre_eV": -9.03, "lower_mark_eV": -11.2, "upper_mark_eV": -5.2}, "Ge 4p": {"electrons_per_atom": 2.9, "centre_eV": -3.41, "lower_mark_eV": -7.3, "upper_mark_eV": -1.2}, "N 2p": {"electrons_per_atom": 4.1, "centre_eV": -5.91, "lower_mark_eV": -6.9, "upper_mark_eV": -4.6}}, "states_at_the_fermi_level_per_eV_per_atom": 0.48, "mean_states_per_eV_per_atom_in_ranges_from_the_fermi_level": {"−1.5 to 0 eV": 0.41, "−0.3 to 0 eV": 0.58, "0 to 0.3 eV": 0.4, "0 to 1.5 eV": 0.6}, "shares_at_the_fermi_level_percent": {"Ti 3d": 57, "Nb 4d": 23, "Ge 4p": 12, "N 2p": 4, "Ge 4s": 1, "the rest": 2}, "states_at_the_fermi_level_per_eV_per_atom_of_its_element": {"Ti 3d": 0.81, "Nb 4d": 0.67, "Ge 4s": 0.025, "Ge 4p": 0.24, "N 2p": 0.068}}, "ground_state": {"method": "r²SCAN", "program": "our DFT code", "energy_above_hull_meV_per_atom": 125, "magnetic_order": "none"}, "notes_on_the_results": {"notes": ["Within 1.5 eV of the Fermi level the density of states, per eV and atom and averaged over about 0.1 eV, is highest (0.90) at the upper end of that range. Within 1.5 eV of the Fermi level it is lowest (0.28) at −1.30 eV."]}, "run_times": {"this_property": ["Our DFT code, r²SCAN single point with density of states (24 atoms, 192 k-points, 1,176-point k-mesh for the density of states): 84 s on 16 vCPUs (AMD EPYC)."]}}